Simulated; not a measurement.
{"formula": "Cu3Ge", "space_group": "Pm-3m", "property": "electric field gradients and quadrupole couplings", "method": {"name": "r²SCAN", "program": "dft", "known_error": "In our tests on 74 crystals, 83 quadrupole couplings of various elements lay typically 10% from the measured ones, and within 25% four times in five, though small ones can be far off."}, "notes": ["The gradients are for atoms at rest. Vzz is the tensor's principal value of largest size. A coupling is the size of eQVzz/h, for the isotope's tabulated quadrupole moment Q (Stone, IAEA, INDC(NDS)-0833, 2021)."], "values": {"sites": {"Cu": {"Vzz_1e21_V_per_m2": -2.66, "asymmetry": 0.0, "Vzz_axis": "along ⟨100⟩", "isotope": "63Cu", "quadrupole_coupling_size_MHz": 14.1, "highest_NQR_line_MHz": 7.06}, "Ge": {"Vzz_1e21_V_per_m2": 0.0}}}, "structure": {"cell": {"a": 3.673}, "sites": [["Cu", "3c", 0, 0.5, 0.5], ["Ge", "1a", 0, 0, 0]], "relaxed_in": "r²SCAN", "starting_structure": "a calculated one from the Open Quantum Materials Database"}, "ground_state": {"method": "r²SCAN", "program": "dft", "energy_above_hull_meV_per_atom": 34, "magnetic_order": "none"}, "notes_on_the_results": {"notes": ["Among the atoms of Cu, Vzz lies along 3 different directions.", "By Löwdin's projections, Cu's d orbitals hold 9.75 electrons, and dxy + dx²−y² − (dxz + dyz)/2 − dz² is −0.05, with z along the axis of Vzz. These counts move charge from anions to cations, so they compare only between sites with like neighbours, and to about 0.03 electron. A positive imbalance makes Vzz more positive, but uneven p orbitals, which aren't counted, often outweigh it.", "The remaining notes are on the crystal's structure and ground state.", "Another structure of this formula, one from the Materials Project in space group Pmmn, lies 19 meV per atom below the crystal."]}, "run_times": {"this_property": ["r²SCAN single point with electric field gradients, 2 runs (4 atoms): 12 s (8,788 k-points) and 27 s (21,296 k-points) on 4 vCPUs (AMD EPYC).", "r²SCAN single point (4 atoms, 4,394 k-points): 12 s on 4 vCPUs (AMD EPYC).", "Together these used 3.4 vCPU-minutes."]}}